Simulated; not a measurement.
{"series": "Selective deposition: a molecule's loss from a layer of each inhibitor on bare cubic TaN(100), distorted, by heat", "what_changes": "the inhibitor", "about": "These values are gathered from the members' own records, and the series may have further members that aren't given here. A pair of members is compared in the methods that have both. The methods disagree on it if two put it in opposite orders, each by more than any stated margin, and it's otherwise too close to tell if one is within that margin. Signs are counted likewise. A percentage is null where the mean size is within the margin. Agreement between methods doesn't show that they're right.", "quantities": [{"quantity": "the energy of the fastest reaction's top, from the reactants, in eV", "methods_and_checks": ["Each member is the first loss from one small, full layer, of a molecule from its better-held half (or of the nearest pairs, for a disulfide). A molecule's going back as it came is left out of the losses by heat. Which sorts were searched depends on what lies near those molecules, such as a proton of the face's, so a difference between members may be their packings' doing. A lower path, or another reaction altogether, may exist. Plane-wave PAW DFT on slabs in the DFT code. Learned potentials proposed the structures, r²SCAN+rVV10 converged them, and any other method is a single point on those. Energies have no zero-point terms. The fastest of the searched reactions is taken for each member, by transition-state theory at 250 °C and 10 Pa, so its sort can change along the series. No rate can exceed the gas's collisions with a site. A star marks what is bound to the surface, and an amorphous face is one small patch, whose sites may not be typical. A product can fall back until its by-product leaves, or until a further step uses it up, which is assumed to take a second. An H atom that splits off an arriving molecule on a metal is assumed not to return. This method's transition states missed our check against measurements: r²SCAN+rVV10 put 18 of 19, mostly of small molecules on silicon and metals, lower against the gas than experiments do, and was off by 0.38 eV on average (76% of their mean size, or 3.7 decades in a rate at 250 °C), and rev-vdW-DF2 by 0.30 eV (59%). A second check judged r²SCAN+rVV10's mean errors by pass marks that we fixed beforehand. Its measurements are mostly of small molecules, and its desorptions mostly of weakly bound ones, near 200 K. The 55 free-energy barriers to desorption from metals were 22% off, mostly too high, which passes, but is no better than guessing one value for all (rev-vdW-DF2 was 30% off, mostly too low, and misses). Without Au and Ag r²SCAN+rVV10's error is 32%, which would miss. The 31 on bare oxides and graphite were 18% off, which passes (rev-vdW-DF2 was 29% off, and misses). The 20 prefactors of desorption were 1.5 decades off, mostly too high, which only just passes, but is no better than guessing one value for all. The 16 free-energy barriers to a first reaction on metals were 26% off, mostly too low, which misses (rev-vdW-DF2 was 26% off, mostly too low, and misses). The 14 free-energy barriers to a layer's decomposition on metals were 51% off, mostly too high, which misses, and is no better than guessing one value for all (rev-vdW-DF2 was 50% off, and misses). The worst was four times too high, in a perfect layer that left its fragments no free site, and 3 more layers gave no value. The 10 chances that a precursor reacts at a collision were 4.2 decades off, too high in 8, which misses, and is no better than guessing one value for all (rev-vdW-DF2 was 4.0 decades off, too high in 8, and misses). About half of those references are our estimates from the dose that saturates a face, whereas the calculation is for its best site. The 12 chances that H₂ or CH₄ reacts at a collision with a metal were 1.6 decades off, too high in 12, which passes (rev-vdW-DF2 was 1.0 decades off, too high in 10, and passes). The 43 full layers' densities were 27% off, which misses. On metals the outcome was right for 42 of 43 molecules that react on heating, and 18 of 27 that leave whole, which misses. Another 5 of its slowest cases hadn't ended. No rate was checked for a precursor of Mo, Ru or Hf, on a native oxide, or for any precursor on a layer. These are calculated steps on ideal slabs, and no forecast of whether or where a film grows, even where the methods agree. A rule that we built on such steps called 22 of 50 published cases of selective deposition rightly (44%), where always saying “no selectivity” gets 25. Our TaN(100) has only three planes, which may be too few. "], "members": [{"member": "AcOH [acetic acid]", "note": "C₂H₃O₂* → C₂H₃O* + O*. This scission counts as the fastest, as its top is crossed far more often than any other loss is completed. In C₂H₃O₂* → C₂H₃O* + O* nothing was followed to the gas. Its products lie where the path ended, which may be far above their lowest places. So the molecule may decompose nearly as fast as it crosses that top. An acid's layer on a metal may also decompose by C–H scission, which wasn't searched, and so may go far sooner than this.", "r²SCAN+rVV10": 2.24, "rev-vdW-DF2": 2.14, "optB88-vdW": 2.02}, {"member": "BuPO₃H₂ [butylphosphonic acid]", "note": "C₄H₁₀O₃P* → C₄H₁₀O₂P* + O*. In C₄H₁₀O₃P* → C₄H₁₀O₂P* + O* nothing was followed to the gas. Its products were reached by no joined path, and may still lie far above their lowest places. So the molecule may decompose nearly as fast as it crosses that top. An acid's layer on a metal may also decompose by C–H scission, which wasn't searched, and so may go far sooner than this.", "r²SCAN+rVV10": 1.96, "rev-vdW-DF2": 1.81, "optB88-vdW": 1.74}, {"member": "EtOH [ethanol]", "note": "C₂H₅O* → C₂H₄ + OH*. Its saddle is DFT's version of a proposed path's top, and wasn't joined to the reactants and the product, so a higher one may lie on the way. Another reaction is quicker, but mostly turns back (C₂H₅O* → C₂H₄O + H*). The layer is crowded, in that its weakest molecule gains 0.7 eV less than a lone one in r²SCAN+rVV10. Any one molecule's loss can relieve that, so a fast loss may only thin the layer. In C₂H₅O* → C₂H₅* + O* nothing was followed to the gas. Its products were reached by no joined path, and may still lie far above their lowest places. So the molecule may decompose nearly as fast as it crosses that top. In the products of C₂H₅O* → C₂H₅* + O* one of the face's Ta atoms has moved 2.7 Å from its site, which their energy includes.", "rev-vdW-DF2": 1.53, "optB88-vdW": 1.45}, {"member": "SiMe₂(NMe₂)₂ [bis(dimethylamino)dimethylsilane]", "note": "C₄H₁₂NSi* → CH₃* + C₃H₉NSi*. In C₄H₁₂NSi* → CH₃* + C₃H₉NSi* nothing was followed to the gas. Its products lie where the path ended, which may be far above their lowest places. So the molecule may decompose nearly as fast as it crosses that top. Only the scission of one of each molecule's Si–C bonds was searched. Its other bonds may part far sooner.", "rev-vdW-DF2": 1.47, "optB88-vdW": 1.55}, {"member": "SiMe₃(NMe₂) [(dimethylamino)trimethylsilane]", "note": "C₅H₁₄NSi* → CH₂* + C₄H₁₂NSi*. In C₅H₁₄NSi* → CH₂* + C₄H₁₂NSi* nothing was followed to the gas. Its products lie where the path ended, which may be far above their lowest places. So the molecule may decompose nearly as fast as it crosses that top. Only the scission of one of each molecule's Si–C bonds was searched. Its other bonds may part far sooner.", "r²SCAN+rVV10": 1.7, "rev-vdW-DF2": 1.57, "optB88-vdW": 1.61}]}, {"quantity": "the fastest reaction's effective free-energy barrier G at 250 °C, in eV, such that its rate for a site is (kT/h) exp(−G/kT)"}]}